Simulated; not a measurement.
{"formula": "Mg5Ag6Sn", "space_group": "Cmmm", "property": "Bader charges", "method": {"name": "r²SCAN, with Bader's analysis of the density", "program": "our DFT code", "known_error": "In our tests on over 100 crystals, our DFT code's and VASP's mean charges of an element differed by 0.01 e in the median, and by about 0.3 e at most, in perchlorates, where our DFT code's match a calculation with all the electrons."}, "notes": ["Sites are numbered by element in the order of the structure's list, and are given only where an element's atoms differ by 0.05 e or more.", "A Bader charge is not an oxidation state: in a salt it's usually smaller, and in an alloy it also counts how the atoms share the space.", "Our own script averages the atoms' charges, and gives any maximum of the density on a bond between two like atoms of a non-metal or metalloid to those atoms.", "Electrons between the atoms, as in an electride, count as an atom's unless the density has a maximum there.", "The values leave out spin–orbit coupling."], "values": {"mean_charges_e": {"Mg": 1.56, "Ag": -1.26, "Sn": -0.25}, "charges_of_unlike_sites_e": {"Ag1": -1.15, "Ag2": -1.32}, "mean_basin_volumes_Å3": {"Mg": 6.3, "Ag": 27.5, "Sn": 24.8}}, "structure": {"cell": {"a": 4.638, "b": 13.946, "c": 6.831}, "sites": [["Mg", "2a", 0, 0, 0], ["Mg", "4i", 0, 0.3313, 0], ["Mg", "4j", 0, 0.3355, 0.5], ["Ag", "4l", 0, 0.5, 0.2305], ["Ag", "8n", 0, 0.171, 0.2469], ["Sn", "2d", 0, 0, 0.5]], "relaxed_in": "r²SCAN", "starting_structure": "a calculated one from the Alexandria database"}, "ground_state": {"method": "r²SCAN", "program": "our DFT code", "energy_above_hull_meV_per_atom": 16, "magnetic_order": "none"}, "run_times": {"this_property": ["Our DFT code, r²SCAN single point with Bader charges (12 atoms, 432 k-points): 14 s on 16 vCPUs (AMD EPYC)."]}}